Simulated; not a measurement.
{"property": "capture of carriers at a defect's level", "host": "bixbyite Y₂O₃", "formula": "Y2O3", "space_group": "Ia-3", "defect": "Al on a site of Y", "symbol": "Al_Y", "level": "(+1/0)", "lies_on": "site 2 of Y's 2 kinds (6 O at a mean 2.28 Å in the crystal)", "series": ["Capture at the levels of Al_Y in bixbyite Y₂O₃", "Capture at the (+1/0) level of Al_Y in bixbyite Y₂O₃, alone and with a neighbouring defect", "Capture at the (+1/0) level of defects on a site of Y in bixbyite Y₂O₃", "Capture at the (+1/0) level of Al on a cation's site, in several hosts"], "method": "Every value is calculated by DFT, and not measured, in our plane-wave PAW DFT code. Each is under its method's name: the screened hybrid HSE06; DD-r²SCAN, which is r²SCAN with a share of 1/ε∞ = 0.267 of unscreened exact exchange; the middle-range hybrid HISS; or plain r²SCAN, whose gap is too narrow. The cell has 160 sites, on r²SCAN's lattice, with one mean-value k-point and smooth cutoffs centred on 510 eV (HSE06 and HISS) and 540 eV (DD-r²SCAN and r²SCAN). Each charge's start came from a search of many sites, shapes and spins in r²SCAN and HSE06, on an earlier build. HSE06 relaxed those starts. To find two states that a downhill path joins, one charge's structure is then given the other charge and relaxed. Each method relaxed both states at those spins, and followed each along the line through the minima, with closed shells kept unpolarised. Lower electronic states were searched for at both minima's structures, and not at the other points. The points take a looser SCF tolerance than the default, which moved a test's energy by under 0.2 meV. Where the carrier leaves its orbital on the defect, the difference of the two curves is extended as a straight line. Levels have Kumagai and Oba's correction (Phys. Rev. B 89, 195205), and count from that method's own band edges. The ions beyond the cell are added, as a second vibration that a point charge displaces, to the relaxation energies, Huang–Rhys factors, light, barriers and cross-sections. Cross-sections follow Alkauskas, Yan and Van de Walle (Phys. Rev. B 90, 075202), on each method's anharmonic curves. All take HSE06's electron–phonon coupling with the bands within 26 meV of the edge, uncorrected for the cell's charge, and a point charge's Sommerfeld factor at HSE06's harmonic mean mass. That analysis is by our own code. There is no spin–orbit coupling, dispersion term, vibrational entropy or narrowing of the gap by vibrations.", "lab_check": {"result": "This kind missed most of the marks that were set before it was compared with measurements. Only its levels passed. The figures are HSE06's, mostly for Si, Ge and GaN, and no gate oxide or silicon nitride was checked.", "levels": "Passed in HSE06 and DD-r²SCAN, and missed in the other two. 55 of 57 were found, and missed by 0.13 eV on average (10% of the gap), and by up to 0.67. DD-r²SCAN's missed by 0.13, HISS's by 0.18 and r²SCAN's by 0.28. Differences within a host missed by 0.14 eV, which is 90% of their mean size, though those over 0.2 eV had the right sign in 93% of pairs. The only three in oxides (Ga₂O₃ and ZnO) were all about 0.4 eV too shallow (34 to 71% of their depth). HSE06's gaps of GaN and AlN are 8% too narrow, and the other hybrids' 5 to 16% too wide. Oxides' gaps may be further off.", "relaxation_energies": "Missed. 20 were too large by 0.17 eV on average (53% of the measured mean), as an offset and not a factor, and the other hybrids' were larger still. In GaN about 0.07 eV of that comes from how the measured ones are defined. Changes within a host were good to 28%, and those over 0.1 eV had the right sign in 96% of pairs. Ten phonon energies were 37% too low, largely as they leave out the ions beyond the cell.", "light": "Missed. All 16 energies were too low, by 0.45 eV on average (17%; DD-r²SCAN's missed by 12% and HISS's by 11%) and by up to 1.3 in ZnO, though changes over 0.2 eV within a host all had the right sign. Ten widths in GaN were within 11% on average, but their order was unreliable.", "cross_sections": "Missed badly. 30 of 44 got a value. The 16 that release under three times their relaxation energy were off by a median factor of 10, and by up to 10⁵. The other 14 were off by a median factor of about 6,000, and by up to 10¹⁰ or more, nearly all too low, as were all 7 at attractive centres.", "barriers": "Missed. The cross-sections' own had a value for only 11, which missed by 0.02 eV on average, or as much as their size. Of the 16 classical barriers on the curves, 8 were under 0.1 eV, and the rest were 0.12 to 2.3 eV. So a high barrier or a small cross-section here doesn't show that the real capture is slow."}, "known_error": "A random sample, of 69 levels of 25 defects, was repeated in HSE06 in a cell about twice as large, at one k-point. In gaps over 2 eV the levels moved by 0.3% of the gap on average, the relaxation energies by 1.5% of their mean and the barriers by 5% of theirs. In narrower gaps those were 1.3%, 7% and 27%, the last mostly in a few cases. Cross-sections typically moved under twofold, but at worst by over 10⁵ (in Ge). By the later, fuller set of those repeats, about one in nine distances between the minima, and one in seven Huang–Rhys factors, moved by 10% or more. Searching 26 crossings in all coordinates changed their barriers by about 20% of their mean, and lowered 5 by over 0.1 eV. In a small cell, VASP's HSE06 repeated 172 sums of the two relaxation energies to 0.3% of their mean in the wider gaps, and to 0.5% in the narrower. In one more it ended in another electronic state, and was 55% higher. A barrier that rests on an extended curve is rough. Searching 61 defects again, with three times the random moves, found a lower state at 7 of their 183 stable charges (4%).", "definitions": "Q is the mass-weighted distance along the straight line from the higher charge's minimum (x = 0) to the lower's (x = 1). A charge's relaxation energy is its energy at the other's structure above its own minimum. Its phonon energy is from the cell's curvature along Q about that minimum, and its Huang–Rhys factor counts the phonons in its relaxation. A barrier on the curves is the least classical energy at which the two states meet, with the carrier at its band's edge. Tunnelling or a crossing off the line can make a real activation energy far lower, and a repulsive centre's field adds to it. Marcus's is (released − λ)²/4λ, for the mean relaxation energy λ, where the two are within twofold. A capture is inverted if it releases more than the final charge's relaxation energy. Light's energies are vertical ones, between the level and that band's edge. They're given where they lie in the gap and both charges keep the carrier on the defect, and don't show that it glows. A width is at half height, for a Gaussian. It takes one vibration along the line for all those in the cell, and so is narrower than they would give wherever soft and stiff ones both take part. A cross-section is for direct capture by many phonons alone, into one final structure, and is the coefficient over √(3kT/m), with the density-of-states mass. It leaves out capture through excited or hydrogen-like states, other vibrations, Auger capture and light, so a real one can be far larger. The carrier is taken to be in its band, though many oxides trap holes by themselves. A host's atom between the sites, with an empty site beside it, has sometimes just swung aside by about 1 Å, with its bonds whole. A small v is a vacancy.", "notes_with_values_in_HSE06_unless_they_name_another_method": ["In this host HSE06 traps a hole with no defect, about 0.13 eV from its band's edge. So a defect binds one only by as much as its level is deeper than that.", "Some of these results are doubtful; see the notes after them."], "band_gap_eV": {"HSE06": 5.66, "DD-r²SCAN": 6.82, "HISS": 6.42, "r²SCAN": 4.67}, "level_above_valence_band_eV": {"HSE06": 0.87, "DD-r²SCAN": 1.63, "HISS": 1.41, "r²SCAN": 0.23}, "distance_between_the_minima_u½Å": {"HSE06": 2.53, "DD-r²SCAN": 2.65, "HISS": 2.69, "r²SCAN": 2.07}, "longest_move_of_an_atom_Å": {"HSE06": 0.15, "DD-r²SCAN": 0.16, "HISS": 0.16, "r²SCAN": 0.14}, "part_of_each_relaxation_energy_from_ions_beyond_the_cell_eV": 0.29, "states": [{"charge": 1, "net_spin_μB": 1, "structure_in_HSE06": "One Al lies on a 6-fold site of Y, with 4 O at 1.83 to 1.88 Å.", "relaxation_is_a_rough_one_from_an_extended_curve_in": "r²SCAN", "relaxation_energy_eV": {"HSE06": 1.0, "DD-r²SCAN": 1.27, "HISS": 1.34, "r²SCAN": 0.69}, "phonon_energy_meV": {"HSE06": 33, "DD-r²SCAN": 34, "HISS": 35, "r²SCAN": 29}, "Huang_Rhys_factor": {"HSE06": 25.0, "DD-r²SCAN": 32.0, "HISS": 34.0, "r²SCAN": 17.0}}, {"charge": 0, "net_spin_μB": 0, "structure_in_HSE06": "One Al lies on a 6-fold site of Y, with 4 O at 1.85 to 1.89 Å.", "relaxation_energy_eV": {"HSE06": 1.27, "DD-r²SCAN": 1.37, "HISS": 1.42, "r²SCAN": 0.99}, "phonon_energy_meV": {"HSE06": 37, "DD-r²SCAN": 37, "HISS": 37, "r²SCAN": 38}, "Huang_Rhys_factor": {"HSE06": 30.0, "DD-r²SCAN": 33.0, "HISS": 34.0, "r²SCAN": 22.0}}], "electron_capture": {"reaction": "Al_Y(+1) + e⁻ → Al_Y(0)", "centre": "attractive", "energy_released_eV": {"HSE06": 4.79, "DD-r²SCAN": 5.18, "HISS": 5.01, "r²SCAN": 4.44}, "barrier_on_the_curves_eV": {"DD-r²SCAN": "over 2.5"}, "Marcus's_barrier_eV": {"HSE06": "over 2.5", "DD-r²SCAN": "over 2.5", "HISS": 2.39, "r²SCAN": "over 2.5"}, "emitted_light_eV": {"HSE06": 3.52, "DD-r²SCAN": 3.81, "HISS": 3.59, "r²SCAN": 3.45}, "its_width_at_0_K_eV": {"HSE06": 0.56, "DD-r²SCAN": 0.58, "HISS": 0.58, "r²SCAN": 0.54}, "absorbed_light_that_frees_the_carrier_eV": {"DD-r²SCAN": 6.45, "HISS": 6.34}, "doubts_on_the_cross_section": "In HSE06 the capture releases over three times its relaxation energy, where one vibration gives far too little, and other routes usually take over. An attractive centre often captures much faster through its hydrogen-like states.", "direct_multiphonon_cross_section_at_300_K_cm²": {"HSE06": "under 1e-24", "DD-r²SCAN": "under 1e-24", "HISS": "under 1e-24", "r²SCAN": "under 1e-24"}, "in_HSE06": {"coupling_eV_per_u½Å": 0.0002, "coupling_taken_at": "Al_Y(+1)", "Sommerfeld_factor_at_300_K": 9.2}}, "hole_capture": {"reaction": "Al_Y(0) + h⁺ → Al_Y(+1)", "centre": "neutral", "energy_released_eV": {"HSE06": 0.87, "DD-r²SCAN": 1.63, "HISS": 1.41, "r²SCAN": 0.23}, "barrier_rests_on_an_extended_curve_in": "HSE06, DD-r²SCAN, HISS and r²SCAN", "barrier_on_the_curves_eV": {"HSE06": 0.01, "DD-r²SCAN": 0.03, "HISS": 0.0, "r²SCAN": 0.08}, "Marcus's_barrier_eV": {"HSE06": 0.02, "DD-r²SCAN": 0.02, "HISS": 0.0, "r²SCAN": 0.11}, "emitted_light_eV": {"DD-r²SCAN": 0.37, "HISS": 0.08}, "absorbed_light_that_frees_the_carrier_eV": {"HSE06": 2.14, "DD-r²SCAN": 3.01, "HISS": 2.83, "r²SCAN": 1.22}, "direct_multiphonon_cross_section_at_300_K_cm²": {"HSE06": 2.8e-15, "DD-r²SCAN": 2.1e-15, "HISS": 4.5e-15, "r²SCAN": 1.6e-16}, "its_range_among_the_hybrids_in_decades": 0.3, "in_HSE06": {"coupling_eV_per_u½Å": 0.011, "coupling_taken_at": "Al_Y(+1)", "Sommerfeld_factor_at_300_K": 1.0, "coefficient_at_300_K_cm³_per_s": 1.9e-08, "cross_section_cm²": {"150 K": 4.3e-15, "450 K": 2.1e-15}, "its_activation_energy_near_300_K_eV": -0.02}}, "agreement_between_methods": {"the_level_lies": {"in the gap's lower half": "HSE06, DD-r²SCAN, HISS and r²SCAN"}, "the_lower_barrier_on_the_curves_is": {"the hole's": "HSE06, DD-r²SCAN, HISS and r²SCAN"}, "the_electron's_capture_is": {"inverted": "HSE06, DD-r²SCAN, HISS and r²SCAN"}, "the_hole's_capture_is": {"not inverted": "HSE06 and r²SCAN", "inverted": "DD-r²SCAN and HISS"}, "range_of_λ_among_the_hybrids_as_percent_of_its_mean": 19}, "atoms_in_HSE06": {"orbital_that_takes_the_carrier": "By Löwdin's projections at x = 0.5 and one k-point, which can make like atoms differ, it has 63% on O6 (mostly p), 10% on O3 (mostly p) and 8% on O7 (mostly p), and 2% on the half of the atoms that is furthest from the defect.", "bonds_and_near_distances_that_change_most_Å_from_+1_to_0": ["Y3–O6 2.339 → 2.170", "Y1–O6 2.317 → 2.173", "Y4–O10 2.282 → 2.403", "Y3–O9 2.227 → 2.342", "Y5–O3 2.561 → 2.454", "Y2–O3 2.551 → 2.461"], "columns": "atom | place at x = 0, in Å from the defect's middle | move to x = 1, in Å | moments at x = 0 and 1, in μB | Bader charges likewise", "nearest_atoms": ["Al1 | 0.00 0.00 0.00 | -0.02 0.03 0.00 | 0.00 0.00 | 2.55 2.55", "O1 | 1.19 -0.93 1.03 | -0.01 0.00 0.01 | 0.00 0.00 | -1.60 -1.59", "O2 | 1.13 1.00 -1.07 | 0.04 -0.01 0.03 | 0.02 0.00 | -1.58 -1.59", "O3 | -0.90 1.19 1.12 | 0.04 -0.02 0.12 | 0.08 0.00 | -1.56 -1.60", "O4 | -0.91 -1.03 -1.28 | 0.04 -0.08 0.03 | 0.03 0.00 | -1.59 -1.60", "O5 | -1.66 -1.65 1.45 | -0.03 -0.02 0.02 | 0.00 0.00 | -1.46 -1.46", "O6 | -1.74 1.80 -1.46 | 0.05 -0.08 -0.02 | 0.76 0.00 | -0.92 -1.46", "Y2 | -2.57 -0.04 2.61 | 0.02 0.02 -0.01 | 0.00 0.00 | 2.24 2.24", "Y3 | -2.58 -0.01 -2.67 | 0.03 0.09 0.07 | 0.01 0.00 | 2.25 2.24", "Y4 | -2.61 2.70 0.40 | 0.06 -0.06 -0.12 | 0.00 0.00 | 2.23 2.23", "Y5 | 0.10 3.02 2.62 | -0.01 -0.03 -0.02 | 0.00 0.00 | 2.23 2.23", "O7 | -3.61 3.81 -1.26 | -0.05 0.06 -0.01 | 0.07 0.00 | -1.45 -1.48", "O8 | -3.66 -3.81 1.26 | -0.01 -0.01 0.00 | 0.00 0.00 | -1.48 -1.48", "O9 | -3.60 -1.46 -4.02 | 0.00 0.01 0.00 | 0.00 0.00 | -1.49 -1.49", "O10 | -4.07 3.95 1.62 | 0.01 -0.01 -0.02 | 0.00 0.00 | -1.49 -1.49"]}, "curves_in_HSE06": {"columns": "x | Q in u½Å | the cell's energy in eV above its own minimum, of Al_Y(+1) | of Al_Y(0). Brackets mark a point that the curve leaves out, as one charge's electrons are changing their state there or before it, and a dash one that wasn't obtained.", "points": ["-1.75 | -4.42 | 2.602 | 6.703", "-1.28 | -3.25 | 1.401 | 4.733", "-0.84 | -2.13 | 0.601 | 3.149", "-0.41 | -1.04 | 0.143 | 1.895", "0.00 | 0.00 | 0.000 | 0.974", "0.25 | 0.63 | 0.052 | 0.556", "0.50 | 1.27 | 0.205 | 0.251", "0.75 | 1.90 | 0.446 | 0.064", "1.00 | 2.53 | (0.707) | 0.000", "1.37 | 3.47 | (0.945) | 0.148", "1.74 | 4.42 | – | 0.611", "2.11 | 5.35 | – | 1.413", "2.49 | 6.31 | – | 2.615"]}, "host_crystal": {"primitive_cell_Å": ["5.3045 5.3045 5.3045", "5.3045 -5.3045 -5.3045", "-5.3045 5.3045 -5.3045"], "supercell_matrix": [[-1, 1, 0], [0, -1, 1], [1, 2, 1]], "nearest_image_Å": 15, "means_over_directions_in_r²SCAN": {"optical_permittivity": 3.75, "static_permittivity": 12.8, "mean_longitudinal_optical_phonon_meV": 74}, "masses_of_one_band_and_valley_in_HSE06": {"electron": {"density_of_states": 0.52, "harmonic_mean": 0.52}, "hole": {"density_of_states": 2.9, "harmonic_mean": 2.5}}}, "notes_on_the_results": {"notes_with_values_in_HSE06_unless_they_name_another_method": ["In HSE06 the carrier changes its orbital on the defect between the minima. The curves keep to one orbital, so barriers beyond that change are less sure."]}, "run_times": ["HSE06 relaxation and search for lower electronic states in our DFT code, 3 runs (160 atoms): 39 to 50 s each on one H100.", "HSE06 in our DFT code: both charges' relaxations, the points of both curves, and the searches for lower electronic states (160 atoms): 216 s on one H100.", "HSE06 relaxation of the perfect supercell, and band edges in the primitive cell, in our DFT code (160 atoms): 20 s on one H200.", "HSE06 electron–phonon couplings with the band edges in our DFT code (160 atoms): 315 s on one H100.", "DD-r²SCAN in our DFT code: both charges' relaxations, the points of both curves, and the searches for lower electronic states (160 atoms): 337 s on one H100.", "DD-r²SCAN relaxation of the perfect supercell, and band edges in the primitive cell, in our DFT code (160 atoms): 20 s on one H200.", "HISS in our DFT code: both charges' relaxations, the points of both curves, and the searches for lower electronic states (160 atoms): 322 s on one H100.", "HISS relaxation of the perfect supercell, and band edges in the primitive cell, in our DFT code (160 atoms): 37 s on one H200.", "r²SCAN in our DFT code: both charges' relaxations, the points of both curves, and the searches for lower electronic states (160 atoms): 1,208 s on 32 vCPUs (Intel Xeon 6975P-C).", "r²SCAN relaxation of the perfect supercell, and band edges in the primitive cell, in our DFT code (160 atoms): 18 s on 32 vCPUs (AMD EPYC)."]}